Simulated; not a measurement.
{"formula": "LaCo6Ge4", "space_group": "P-6m2", "property": "plasma frequency and Fermi velocity", "method": {"name": "r²SCAN", "program": "The DFT code and BoltzTraP2 26.3.1", "known_error": "In our tests on 28 metals, its plasma frequencies missed the measured ones by 13% in the median and were mostly too high, most of all in the magnets Fe and FeSn, at 1.7 and 2.6 times the measured."}, "notes": ["BoltzTraP2 interpolated the bands from 518 irreducible k-points. The sums over the Fermi surface are at 300 K, without spin–orbit coupling, averaged over magnetic domains. The plasma frequency is Drude's, unscreened. All electrons are taken to have one mean free path λ, which isn't calculated. Correlations that make electrons heavier are left out.", "These are the figures of the magnetic order that is given, and can change much with that order.", "The remaining notes are on the crystal's structure and ground state.", "r²SCAN puts the magnetic metals Cr, Fe and Co too low in energy beside many of their compounds, so one that has been made can seem unstable, most of all where that element is among its competing phases.", "r²SCAN can give a metal moments that are too large, or that the real one lacks, and can choose the wrong order."], "caution": "The crystal's structure or ground state is in some doubt; see the notes after the results.", "values": {"plasma_frequency_eV": 1.28, "rms_fermi_velocity_1e5_m_per_s": 1.38, "resistivity_times_mean_free_path_1e-16_ohm_m2": 45.4, "lowest_plasma_frequency_eV": 1.19, "highest_plasma_frequency_eV": 1.45, "resistivity_times_mean_free_path_along_best_axis_1e-16_ohm_m2": 40.2, "resistivity_times_mean_free_path_along_worst_axis_1e-16_ohm_m2": 48.6}, "structure": {"cell": {"a": 6.806, "c": 3.825}, "sites": [["La", "1a", 0, 0, 0], ["Co", "3j", 0.5377, 0.4623, 0], ["Co", "3k", 0.2105, 0.7895, 0.5], ["Ge", "1c", "1/3", "2/3", 0], ["Ge", "3k", 0.8026, 0.1974, 0.5]], "relaxed_in": "r²SCAN", "starting_structure": "a guess, made by putting other elements into another crystal's structure, and relaxing or resizing it with learned potentials"}, "ground_state": {"method": "r²SCAN", "program": "dft", "energy_above_hull_meV_per_atom": 81, "magnetic_order": "antiferromagnetic"}, "notes_on_the_results": {"notes": ["The plasma frequency is 1.19 eV in the ab plane and 1.45 along c, with a root mean square of 1.28. On their own k-mesh, these sums have 0.46 states per eV and atom at the Fermi level.", "The resistivity times λ is 48.6 × 10⁻¹⁶ Ω m² in the ab plane and 40.2 along c, with a harmonic mean of 45.4.", "The remaining notes are on the crystal's structure and ground state.", "A non-collinear magnetic order, of which none was calculated, is likely to be lower.", "In its magnetic order, a distortion strains the crystal by up to 0.3% and shifts atoms by up to 0.02 Å, which is averaged out in the structure that is given."]}, "run_times": {"this_property": ["r²SCAN single point with band energies, 6 runs (22 atoms, 300 k-points, spin-polarised): from 96 s (bands at 72 k-points) to 5.2 min (bands at 320 k-points) on 16 vCPUs (AMD EPYC), summing to 21 min.", "BoltzTraP2, band interpolation and Boltzmann transport, 3 runs (22 atoms, 18 bands): from 4 s (72 irreducible k-points) to 8 s (518 irreducible k-points) on 4 vCPUs (AMD EPYC), summing to 17 s.", "Together these used 5.6 vCPU-hours."]}}